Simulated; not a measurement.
{"formula": "Ca6Al7O16", "space_group": "I-43d", "property": "relaxed structure and formation energy", "method": {"name": "r²SCAN", "program": "dft", "known_error": "On oxides and halides in our tests, it missed measured formation enthalpies by 0.07 eV per atom and volumes by 1% on average. Its competing phases and elements may have used any of our builds. Put on one zero, their energies agreed within 0.13 meV per atom in nine of ten, but about one magnetic run in fifty ended in another state."}, "notes": ["A learned potential took the relaxation's first steps, and DFT finished it. No distortion of lower symmetry was looked for, except any that an order of spins or orbitals brings, so the crystal may be unstable against one.", "The hull is built from a list of measured and predicted phases of these elements, in the same method. Most of those were relaxed by a learned potential and then loosely by DFT, which in a few left the potential's cell as it was.", "The states at the Fermi level are averaged over about 0.1 eV.", "A label such as Al1 counts that element's sites, in the structure's order.", "The formation energy is relative to fcc Ca, fcc Al and O₂ molecules.", "Our list of phases has no other structure of this formula, so none was compared."], "values": {"formation_energy_eV_per_atom": -3.274, "energy_above_hull_meV_per_atom": 0, "cohesive_energy_eV_per_atom": 6.14, "band_gap_eV": 0.0, "states_at_fermi_level_per_eV_per_atom": 0.07, "unenhanced_sommerfeld_coefficient_mJ_per_K2_per_mol_of_atoms": 0.18, "density_g_per_cm3": 2.64, "volume_Å3_per_atom": 14.88, "magnetic_order": "none", "dimensions_of_bonding": 3, "is_polar": false, "nearest_neighbours_Å": {"Al–O": 1.73, "Ca–O": 2.37}, "neighbours": {"Ca": "6 O (2 at 2.37, 2 at 2.41 and 2 at 2.49 Å) [distorted CaO₆ trigonal prism]", "Al1": "4 O at 1.74 Å [AlO₄ tetrahedron, angles 104 to 112°]", "Al2": "4 O (1 at 1.73 and 3 at 1.78 Å) [AlO₄ tetrahedron, angles 100 to 118°]", "O1": "1 Al at 1.73 Å and 3 Ca at 2.41 Å", "O2": "2 Al at 1.74 and 1.78 Å (137° apart) and 2 Ca at 2.37 and 2.49 Å"}, "shortest_distances_of_other_pairs_Å": {"Ca–Al": 3.16, "Al–Al": 3.28, "Ca–Ca": 3.68}, "lowest_mixture_of_other_formulas": [{"formula": "Ca5Al6O14", "space_group": "Cmc2_1", "share_of_atoms": 0.754, "formation_energy_eV_per_atom": -3.314, "structure_is_from": "the Materials Project"}, {"formula": "Ca2Al2O5", "space_group": "Ima2", "share_of_atoms": 0.233, "formation_energy_eV_per_atom": -3.308, "structure_is_from": "the Materials Project"}, {"formula": "CaAl2", "space_group": "Fd-3m", "share_of_atoms": 0.013, "formation_energy_eV_per_atom": -0.363, "structure_is_from": "the Materials Project"}], "energy_above_that_mixture_meV_per_atom": 0}, "measured": ["Measured: volume 14.79 Å³/atom (diffraction)."], "structure": {"cell": {"a": 11.996}, "sites": [["Ca", "24d", 0.1119, 0, 0.25], ["Al", "12a", 0.375, 0, 0.25], ["Al", "16c", 0.233, 0.233, 0.233], ["O", "16c", 0.0661, 0.0661, 0.0661], ["O", "48e", 0.0353, 0.0558, 0.65]], "relaxed_in": "r²SCAN", "before_relaxation": {"source": "a calculated one from the Materials Project", "space_group": "I-43d", "cell": {"a": 12.004}, "sites": [["Ca", "24d", 0.1113, 0, 0.25], ["Al", "12a", 0.375, 0, 0.25], ["Al", "16c", 0.2329, 0.2329, 0.2329], ["O", "16c", 0.066, 0.066, 0.066], ["O", "48e", 0.0354, 0.0554, 0.6499]]}}, "notes_on_the_results": {"notes": ["Through its 6 O, Ca shares edges with 4 Ca and 3 Al, and corners with 4 Al. Through its 4 O, Al1 shares edges with 2 Ca, and corners with 4 Ca and 4 Al (Al–O–Al 137°). Through its 4 O, Al2 shares edges with 3 Ca, and corners with 3 Ca and 3 Al (Al–O–Al 137°).", "The relaxed crystal is itself among the listed phases, one from the Materials Project, and the Materials Project or the COD lists a sample in its space group.", "No moments survive from a start with parallel spins.", "Its Fermi level lies about 0.9 eV above a gap of about 4.0 eV, with 2 electrons between them for every 58 atoms."]}, "run_times": {"relaxation_and_ground_state": ["The learned potential PET-MAD, first guess at the structure, which DFT may not use (58 atoms): 13 s on 4 vCPUs (AMD EPYC).", "r²SCAN single point, 3 runs (58 atoms): from 16 s (3×3×3 k-mesh, spin-polarised, light settings) to 26 s (5×5×5 k-mesh) on 16 vCPUs (AMD EPYC), summing to 61 s.", "r²SCAN single point (58 atoms, 3×3×3 k-mesh, light settings): 15 s on 4 vCPUs (AMD EPYC).", "r²SCAN relaxation (58 atoms, 4×4×4 k-mesh, 4 steps): 23 s on 16 vCPUs (AMD EPYC).", "r²SCAN single point with band energies, 2 runs (58 atoms, 4×4×4 k-mesh, bands at 32 k-points): 36 to 55 s each on 16 vCPUs (AMD EPYC).", "Together these used 49 vCPU-minutes."]}}